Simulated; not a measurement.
{"formula": "Cr5Rh6Si", "space_group": "Immm", "property": "relaxed structure and formation energy", "method": {"name": "r²SCAN", "program": "dft", "known_error": "On magnetic metals in our tests, it missed measured formation enthalpies by 0.08 eV per atom and volumes by 2% on average. Its competing phases and elements may have used any of our builds. Put on one zero, their energies agreed within 0.13 meV per atom in nine of ten, but about one magnetic run in fifty ended in another state."}, "notes": ["A learned potential took the relaxation's first steps, and DFT finished it. No distortion of lower symmetry was looked for, except any that an order of spins or orbitals brings, so the crystal may be unstable against one.", "In our tests the cohesive energies of 22 transition metals missed by 0.4 eV per atom on average, and a compound carries its elements' errors in proportion.", "The states at the Fermi level are averaged over about 0.1 eV.", "A label such as Cr1 counts that element's sites, in the structure's order.", "The formation energy is relative to antiferromagnetic bcc Cr, fcc Rh and diamond Si.", "Our list of phases has no other structure of this formula, so none was compared.", "r²SCAN puts the magnetic metals Cr, Fe and Co too low in energy beside many of their compounds, so one that has been made can seem unstable, most of all where that element is among its competing phases. In our tests, the formation energies of CoSb, Co₂P, Zr₂Co, HfCo₂, FeGe, FeSi and Cr₃Si lay about 0.1 to 0.2 eV per atom above measured ones, but those of Pt's alloys with Cr or Fe (CrPt₃, FePt, FePt₃ and Fe₃Pt) lay about as far below.", "r²SCAN can give a metal moments that are too large, or that the real one lacks, and can choose the wrong order.", "r²SCAN's large moments on Cr made several metals' volumes over 5% too large in our tests."], "structure": {"cell": {"a": 3.979, "b": 6.889, "c": 11.742}, "sites": [["Cr", "2a", 0, 0, 0], ["Cr", "4i", 0, 0, 0.3128], ["Cr", "4j", 0.5, 0, 0.1499], ["Rh", "4h", 0, 0.2112, 0.5], ["Rh", "8l", 0, 0.2715, 0.1652], ["Si", "2d", 0.5, 0, 0.5]], "relaxed_in": "r²SCAN", "before_relaxation": {"source": "a calculated one from the Alexandria database", "space_group": "Immm", "cell": {"a": 3.912, "b": 7.056, "c": 11.638}, "sites": [["Cr", "2a", 0, 0, 0], ["Cr", "4i", 0, 0, 0.3089], ["Cr", "4j", 0.5, 0, 0.1481], ["Rh", "4h", 0, 0.2118, 0.5], ["Rh", "8l", 0, 0.2686, 0.167], ["Si", "2d", 0.5, 0, 0.5]]}}, "values": {"formation_energy_eV_per_atom": -0.321, "energy_above_hull_meV_per_atom": 0, "cohesive_energy_eV_per_atom": 4.88, "band_gap_eV": 0.0, "states_at_fermi_level_per_eV_per_atom": 0.65, "unenhanced_sommerfeld_coefficient_mJ_per_K2_per_mol_of_atoms": 1.54, "density_g_per_cm3": 9.34, "volume_Å3_per_atom": 13.41, "magnetic_order": "antiferromagnetic", "kind_of_order_is_decided_in_this_method": true, "net_moment_μB_per_formula_unit": 0.0, "dimensions_of_bonding": 3, "is_polar": false, "nearest_neighbours_Å": {"Rh–Si": 2.46, "Cr–Rh": 2.55, "Cr–Cr": 2.66}, "neighbours": {"Cr1": "4 Cr at 2.66 Å and 8 Rh (4 at 2.69 and 4 at 2.81 Å) [cuboctahedron]", "Cr2": "8 Rh (6 at 2.55 and 2 at 2.64 Å), 2 Cr at 2.76 Å and 2 Si at 2.96 Å [distorted cuboctahedron]", "Cr3": "8 Rh (2 at 2.66, 2 at 2.68 and 4 at 2.74 Å) and 4 Cr (2 at 2.66 and 2 at 2.76 Å) [cuboctahedron]", "Rh1": "2 Si at 2.46 Å, 6 Cr (2 at 2.64, 2 at 2.66 and 2 at 2.81 Å) and 5 Rh (4 at 2.78 and 1 at 2.91 Å)", "Rh2": "1 Si at 2.50 Å, 7 Cr at 2.55 to 2.74 Å and 4 Rh (2 at 2.78 and 2 at 2.83 Å)", "Si": "8 Rh (4 at 2.46 and 4 at 2.50 Å) and 4 Cr at 2.96 Å [distorted cuboctahedron]"}, "shortest_distances_of_other_pairs_Å": {"Si–Si": 3.98}, "lowest_mixture_of_other_formulas": [{"formula": "CrRh", "space_group": "Pmma", "share_of_atoms": 0.667, "formation_energy_eV_per_atom": -0.159, "structure_is_by_analogy": true}, {"formula": "Rh2CrSi", "space_group": "I4/mmm", "share_of_atoms": 0.333, "formation_energy_eV_per_atom": -0.584, "structure_is_by_analogy": true}], "energy_above_that_mixture_meV_per_atom": -21}, "notes_on_the_results": {"notes": ["The hull is built from a list of measured and predicted phases of these elements, in the same method. Most of those were relaxed by a learned potential and then loosely by DFT, which in a few left the potential's cell as it was. Where a further search of such a phase's structure and magnetic order ended lower and lowers the hull, that result counts."]}, "run_times": {"relaxation_and_ground_state": ["The learned potential PET-OMat, first guess at the structure, which DFT may not use (12 atoms): 9 s on 4 vCPUs (AMD EPYC).", "r²SCAN single point, 2 runs (spin-polarised): 17 s (12 atoms, 72 k-points) and 34 s (24 atoms, 30 k-points) on 4 vCPUs (AMD EPYC).", "r²SCAN single point, 38 runs (spin-polarised): from 9 s (12 atoms, 300 k-points, light settings) to 57 s (24 atoms, 180 k-points, light settings) on 16 vCPUs (AMD EPYC), summing to 14 min.", "r²SCAN relaxation (12 atoms, 240 k-points, spin-polarised, 10 steps): 2.6 min on 16 vCPUs (AMD EPYC).", "r²SCAN relaxation, 5 runs (spin-polarised): from 21 s (12 atoms, 243 k-points, 6 steps) to 83 s (24 atoms, 112 k-points, 12 steps) on 16 vCPUs (AMD EPYC), summing to 4.2 min.", "r²SCAN single point with band energies (24 atoms, 270 k-points, bands at 147 k-points, spin-polarised): 68 s on 16 vCPUs (AMD EPYC).", "Together these used 6.0 vCPU-hours."]}}